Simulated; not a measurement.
{"formula": "NaBaVO4", "space_group": "Cmcm", "property": "band gap", "method": {"name": "HSE06, without phonons or spin–orbit coupling, but for the values that name the coupling", "program": "dft"}, "structure": {"cell": {"a": 6.365, "b": 9.853, "c": 7.632}, "sites": [["Na", "4c", 0, 0.3327, 0.25], ["Ba", "4a", 0, 0, 0], ["V", "4c", 0, 0.6377, 0.25], ["O", "8f", 0, 0.2666, 0.5648], ["O", "8g", 0.2174, 0.5318, 0.25]], "relaxed_in": "r²SCAN", "starting_structure": "a calculated one from the Open Quantum Materials Database"}, "values": {"band_gap_eV": 4.98, "gap_type": "direct", "valence_top_at": "Γ", "conduction_bottom_at": "Γ", "least_direct_gap_eV": 4.98, "band_gap_with_spin_orbit_eV": 4.97}, "ground_state": {"method": "r²SCAN", "program": "dft", "energy_above_hull_meV_per_atom": 80, "band_gap_eV": 3.8, "magnetic_order": "none"}, "notes_on_the_results": {"notes": ["The gap with spin–orbit coupling is HSE06's, less the 0.01 eV that the coupling takes from the gap in r²SCAN on this structure."], "on_the_method": {"known_error": "In our tests on 35 oxides of early transition metals to which it gave over 4 eV, HSE06's gap was always wider than the measured one, mostly an edge of absorption, by 1.0 eV on average."}}, "run_times": {"this_property": ["HSE06 single point with band energies (14 atoms, 24 k-points, bands at 2 k-points): 14 s on 16 vCPUs (Intel Xeon).", "r²SCAN+SOC single point with band energies (14 atoms, 48 k-points, with a search for the band edges over many further k-points): 8 s on 16 vCPUs (Intel Xeon).", "Together these used 5.9 vCPU-minutes.", "Of these, the runs added for a study of the band edges with spin–orbit coupling (methods run: r²SCAN+SOC) used 2.1 vCPU-minutes.", "A calculation may also rest on runs that weren't added for it."]}}